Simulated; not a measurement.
{"formula": "Cs3IO5", "space_group": "Cmcm", "property": "phonon spectrum", "method": {"name": "harmonic phonons by finite displacements in r²SCAN", "program": "Our DFT code for the forces and phonopy 4.13 for the interpolation, with our own scripts for the force constants and sums", "known_error": "In our tests of r²SCAN, 11 of 136 crystals with a measured structure had an imaginary mode, and in 7 crystals whose lowest mode was at 20i to 73i cm⁻¹, VASP's lay within 9 cm⁻¹ of it."}, "notes": ["The force constants are from frozen waves at 6 distinct wavevectors, on a superlattice that is at least 13 Å across.", "The LO–TO splitting is from Born charges and ε∞ found by perturbation theory in our DFT code with r²SCAN.", "The optical frequencies at Γ are without the shift of the longitudinal modes.", "The zone's boundary is listed only where a wave doubles the cell.", "The dispersion's lines are in the reciprocal axes of the conventional cell, and run from Γ up to the wave that doubles the primitive cell. A point with * is interpolated, which is least sure for the lowest branches, and can make a real mode imaginary. At ζ = 0 the longitudinal modes have their shift for that direction. A mode with * that lies below the lowest calculated one may be the interpolation's own error.", "A negative frequency is an imaginary one.", "Wavevectors q are in the reciprocal axes of the conventional cell.", "The values leave out spin–orbit coupling.", "The remaining notes are on the crystal's structure and ground state.", "The gap in r²SCAN is typically 20 to 30% too narrow, by our tests."], "structure": {"cell": {"a": 9.696, "b": 8.817, "c": 9.321}, "sites": [["Cs", "4c", 0, 0.2008, 0.25], ["Cs", "8e", 0.2711, 0, 0], ["I", "4c", 0, 0.7415, 0.25], ["O", "4c", 0, 0.5339, 0.25], ["O", "8f", 0, 0.1685, 0.5722], ["O", "8g", 0.1921, 0.7481, 0.25]], "relaxed_in": "r²SCAN", "starting_structure": "a calculated one from the Materials Cloud three-dimensional crystals database, as copied in the data set Massive Atomic Diversity"}, "values": {"has_imaginary_modes": null, "highest_frequency_cm-1": 764, "optical_frequencies_at_gamma_cm-1": [45, 46, 46, 49, 52, 56, 60, 60, 62, 64, 65, 70, 71, 72, 73, 79, 88, 90, 91, 94, 98, 100, 107, 108, 112, 114, 114, 124, 130, 202, 206, 358, 360, 381, 398, 407, 408, 420, 421, 440, 440, 640, 643, 663, 664, 718, 720, 720, 729, 731, 740], "highest_longitudinal_frequency_at_gamma_cm-1": 764, "frequencies_at_zone_boundary_cm-1": {"q = (1, 0, 0)": [0, 30, 39, 42, 43, 51, 51, 51, 57, 58, 59, 59, 60, 62, 64, 67, 70, 74, 79, 83, 87, 97, 98, 99, 101, 106, 108, 118, 118, 119, 127, 128, 200, 224, 361, 381, 383, 385, 398, 401, 420, 439, 446, 450, 639, 664, 666, 681, 717, 719, 722, 729, 733, 739], "q = (1/2, 1/2, 0)": [25, 29, 33, 38, 47, 48, 50, 51, 53, 56, 61, 61, 68, 70, 71, 73, 76, 77, 77, 88, 89, 94, 95, 100, 103, 104, 111, 114, 119, 122, 124, 126, 205, 211, 363, 367, 387, 391, 398, 408, 428, 434, 442, 444, 637, 640, 675, 678, 718, 720, 721, 733, 734, 751], "q = (0, 0, 1/2)": [29, 29, 34, 34, 52, 52, 52, 52, 57, 57, 61, 61, 63, 63, 72, 72, 79, 79, 80, 80, 86, 86, 97, 97, 111, 111, 111, 111, 123, 123, 127, 127, 204, 204, 359, 359, 403, 403, 407, 407, 420, 420, 440, 440, 640, 640, 664, 664, 719, 719, 729, 729, 751, 751], "q = (1/2, 1/2, 1/2)": [33, 33, 43, 43, 45, 45, 49, 49, 53, 53, 60, 60, 71, 71, 74, 74, 80, 80, 86, 86, 92, 92, 99, 99, 103, 103, 107, 107, 115, 115, 126, 126, 209, 209, 363, 363, 389, 389, 404, 404, 430, 430, 443, 443, 637, 637, 674, 674, 718, 718, 725, 725, 749, 749], "q = (1, 0, 1/2)": [38, 38, 41, 41, 42, 42, 50, 50, 53, 53, 61, 61, 63, 63, 70, 70, 81, 81, 83, 83, 90, 90, 96, 96, 102, 102, 113, 113, 118, 118, 123, 123, 212, 212, 371, 371, 385, 385, 400, 400, 428, 428, 449, 449, 648, 648, 672, 672, 719, 719, 731, 731, 734, 734]}, "dispersion_cm-1": {"(ζ, 0, 0)": {"ζ = 0": [0, 0, 0, 45, 46, 46, 49, 52, 56, 59, 60, 62, 64, 65, 70, 71, 73, 76, 79, 88, 90, 91, 94, 98, 107, 108, 112, 112, 114, 124, 130, 135, 202, 206, 358, 360, 381, 398, 408, 414, 420, 440, 440, 448, 640, 643, 663, 713, 718, 720, 720, 729, 731, 740], "ζ = 1/2*": [27, 29, 32, 41, 41, 45, 49, 50, 51, 54, 54, 65, 67, 69, 69, 74, 74, 78, 82, 87, 89, 91, 94, 96, 102, 108, 109, 116, 117, 124, 124, 129, 201, 215, 360, 368, 382, 394, 398, 410, 420, 439, 446, 447, 635, 646, 669, 703, 718, 720, 722, 732, 734, 734], "ζ = 1": [0, 30, 39, 42, 43, 51, 51, 51, 57, 58, 59, 59, 60, 62, 64, 67, 70, 74, 79, 83, 87, 97, 98, 99, 101, 106, 108, 118, 118, 119, 127, 128, 200, 224, 361, 381, 383, 385, 398, 401, 420, 439, 446, 450, 639, 664, 666, 681, 717, 719, 722, 729, 733, 739]}, "(0, ζ, 0)": {"ζ = 0": [0, 0, 0, 45, 46, 46, 49, 52, 56, 59, 60, 63, 64, 65, 71, 72, 73, 79, 80, 88, 91, 94, 98, 100, 107, 108, 112, 114, 114, 119, 130, 130, 202, 206, 360, 381, 383, 398, 407, 408, 420, 421, 440, 440, 640, 643, 663, 664, 718, 720, 720, 729, 740, 764], "ζ = 1/2*": [20, 30, 35, 39, 42, 45, 48, 49, 54, 56, 58, 61, 67, 67, 71, 72, 77, 77, 82, 86, 89, 93, 98, 102, 103, 104, 111, 114, 120, 121, 125, 125, 201, 214, 360, 382, 383, 396, 397, 402, 421, 436, 439, 445, 639, 651, 664, 672, 718, 718, 721, 732, 733, 756], "ζ = 11/12*": [-2, 31, 40, 42, 43, 50, 51, 51, 56, 58, 60, 60, 61, 63, 66, 67, 69, 75, 79, 83, 87, 96, 98, 99, 101, 106, 108, 118, 118, 120, 127, 128, 200, 224, 361, 381, 383, 385, 398, 401, 420, 439, 445, 450, 639, 664, 665, 681, 717, 719, 722, 729, 733, 740], "ζ = 1": [0, 30, 39, 42, 43, 51, 51, 51, 57, 58, 59, 59, 60, 62, 64, 67, 70, 74, 79, 83, 87, 97, 98, 99, 101, 106, 108, 118, 118, 119, 127, 128, 200, 224, 361, 381, 383, 385, 398, 401, 420, 439, 446, 450, 639, 664, 666, 681, 717, 719, 722, 729, 733, 739]}, "(0, 0, ζ)": {"ζ = 0": [0, 0, 0, 45, 46, 48, 49, 52, 56, 59, 60, 62, 64, 65, 70, 71, 72, 73, 80, 88, 90, 91, 98, 100, 107, 108, 112, 114, 114, 124, 130, 134, 203, 206, 358, 360, 398, 407, 407, 408, 420, 421, 440, 440, 640, 643, 663, 664, 720, 720, 729, 731, 740, 756], "ζ = 1/4*": [14, 17, 29, 40, 48, 50, 53, 53, 54, 59, 61, 62, 65, 65, 67, 74, 75, 77, 78, 81, 89, 90, 97, 98, 109, 110, 111, 113, 117, 124, 128, 132, 203, 205, 358, 359, 399, 406, 407, 408, 420, 421, 440, 440, 640, 642, 663, 664, 720, 720, 729, 730, 744, 755], "ζ = 1/2": [29, 29, 34, 34, 52, 52, 52, 52, 57, 57, 61, 61, 63, 63, 72, 72, 79, 79, 80, 80, 86, 86, 97, 97, 111, 111, 111, 111, 123, 123, 127, 127, 204, 204, 359, 359, 403, 403, 407, 407, 420, 420, 440, 440, 640, 640, 664, 664, 719, 719, 729, 729, 751, 751]}}, "density_of_states": {"bin_width_cm-1": 40, "percent_of_modes": [6, 28, 21, 5, 0, 4, 0, 0, 0, 8, 7, 4, 0, 0, 0, 2, 5, 4, 8, 0], "percent_imaginary": "<0.1"}, "mean_frequency_cm-1": null, "zero_point_energy_meV_per_atom": null, "vibrational_entropy_J_per_K_mol_atoms": null, "isochoric_heat_capacity_J_per_K_mol_atoms": null}, "ground_state": {"method": "r²SCAN", "program": "our DFT code", "energy_above_hull_meV_per_atom": 0, "magnetic_order": "none"}, "notes_on_the_results": {"notes": ["It isn't settled whether any mode is imaginary. The lowest calculated mode is 0 cm⁻¹ at the zone-boundary point q = (1, 0, 0). That mode's stiffness is within the calculation's noise of zero. It has 56% of its kinetic energy on Cs and 43% on O. O moves furthest.", "The sums over the modes don't count as values, since they need every mode to be real, which is in doubt. The sums over the zone give a mean frequency of 258 cm⁻¹, a zero-point energy of 48.0 meV per atom, and at 298 K an entropy of 34.7 and a heat capacity of 20.8 J/(K·mol of atoms). The lowest gap in the spectrum runs from 135 to 200 cm⁻¹."]}, "run_times": {"this_property": ["Our DFT code, r²SCAN single point (18 atoms, 4×4×4 k-mesh): 20 s on 4 vCPUs (AMD EPYC).", "Our DFT code, r²SCAN single point, 73 runs: from 13 s (18 atoms, 4×4×4 k-mesh) to 47 s (36 atoms, 32 k-points) on 16 vCPUs, summing to 34 min.", "Our DFT code, r²SCAN DFPT permittivity and Born charges with their ground state (18 atoms, 36 k-points, further k-points of its own for the field's response): 20 s on 16 vCPUs (AMD EPYC).", "phonopy, phonon spectrum and thermal properties from given force constants (18 atoms): 3 s on 4 vCPUs (AMD EPYC).", "phonopy, phonon density of states from given force constants (18 atoms): 2 s on 4 vCPUs (AMD EPYC).", "phonopy, phonon dispersion from given force constants (18 atoms): 1 s on 4 vCPUs (AMD EPYC).", "Together these used 9.1 vCPU-hours."]}}